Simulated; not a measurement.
{"formula": "Na3ScF6", "space_group": "P2_1/c", "property": "surface energy and band edges", "of": {"face": "(1 0 -1)", "termination": "F, with F at 0.70 Å beneath it as cut"}, "method": {"name": "r²SCAN on a slab, with HSE06 for the band edges that are marked so", "program": "dft", "known_error": "In our tests on ten faces, ionisation energies were on average 0.4 eV off in HSE06 and 0.8 in r²SCAN, and up to 1.1 and 1.7 too low (MgO), and seven faces' affinities 0.3 and 0.4 eV off on average, and up to 0.9 and 1.2; the surface energy is untested."}, "notes": ["The band edges are the crystal's own, and leave out the face's states in the gap.", "The cut isn't flat, but goes round some atoms.", "The cut breaks 25.8 Na–F (2.21 to 2.73 Å) bonds per nm², for the two new faces together.", "The slab is bare and stoichiometric. A learned potential (PET-OMat) chose its cut and starting positions, from which r²SCAN relaxed it, with its middle held. A reconstruction may have been missed.", "The remaining notes are on the crystal's structure and ground state.", "The gap of a halide in r²SCAN is typically 25 to 35% too narrow, by our tests."], "caution": "Some of these results are doubtful; see the notes after them.", "structure": {"cell": {"a": 5.536, "b": 5.792, "c": 9.666, "beta": 123.73}, "sites": [["Na", "2a", 0, 0, 0], ["Na", "4e", 0.221, 0.0596, 0.7399], ["Sc", "2d", 0.5, 0, 0.5], ["F", "4e", 0.1474, 0.1792, 0.4455], ["F", "4e", 0.2483, 0.7137, 0.4198], ["F", "4e", 0.3966, 0.0682, 0.2681]], "relaxed_in": "r²SCAN", "starting_structure": "a measured one from the Crystallography Open Database", "slab": {"atoms": 60, "thickness_A": 16.6, "surface_cell": {"a": 5.79, "b": 8.04, "gamma": 90.0}}}, "values": {"surface_energy_J_per_m2": 0.53, "ionisation_energy_eV": 8.71, "electron_affinity_eV": 0.75, "ionisation_energy_hse06_eV": 9.82, "electron_affinity_hse06_eV": 0.49, "gap_at_face_eV": 7.08, "filled_surface_states_above_valence_top_eV": 0.21, "empty_surface_states_below_conduction_bottom_eV": 0.66, "tensile_surface_stress_averaged_over_directions_N_per_m": 0.1, "outer_atoms_move_out_from_slab_middle_A": {"F": -0.28}}, "ground_state": {"method": "r²SCAN", "program": "dft", "energy_above_hull_meV_per_atom": 0, "magnetic_order": "none"}, "notes_on_the_results": {"notes": ["The lowest of the face's empty states lies only 1.41 eV under the vacuum level, and so may reach well outside the face.", "The gap is wider than any in our tests, so the band edges may be off by more than in those."]}, "run_times": {"this_property": ["The learned potential PET-OMat, first guess at the structure, which DFT may not use (20 atoms): 12 s on 4 vCPUs (AMD EPYC).", "The learned potential PET-OMat, screening and relaxations of candidate slabs, 3 runs (at most 128 atoms): from 86 s (1 face) to 16 min (15 faces) on 16 vCPUs (AMD EPYC), summing to 19 min.", "r²SCAN relaxation in a fixed cell, 5 runs (cell with vacuum): from 16 s (40 atoms, 6 k-points, 5 steps) to 29 s (60 atoms, 6 k-points, 7 steps) on 16 vCPUs (AMD EPYC), summing to 1.8 min.", "r²SCAN single point, 5 runs (cell with vacuum): from 16 s (40 atoms, 12 k-points) to 25 s (60 atoms, 16 k-points) on 16 vCPUs (AMD EPYC), summing to 1.7 min.", "r²SCAN single point, 5 runs: from 10 s (20 atoms, 60 k-points) to 26 s (40 atoms, 6 k-points, cell with vacuum) on 4 vCPUs (AMD EPYC), summing to 93 s.", "r²SCAN single point with band energies, 2 runs (60 atoms, cell with vacuum): 51 s (16 k-points, bands at 28 k-points) and 56 s (12 k-points, bands at 22 k-points) on 16 vCPUs (AMD EPYC).", "r²SCAN single point with band energies, 2 runs (20 atoms, bands at 1 k-point): 5 s (24 k-points) and 6 s (36 k-points) on 4 vCPUs (AMD EPYC).", "HSE06 single point with band energies (20 atoms, 24 k-points, bands at 8 k-points): 19 s on 16 vCPUs (AMD EPYC).", "HSE06 single point, 2 runs (40 atoms, cell with vacuum): 48 s (9 k-points) and 60 s (6 k-points) on 16 vCPUs (AMD EPYC).", "Together these used 7.2 vCPU-hours.", "These runs were for 3 cuts of its faces together."]}}